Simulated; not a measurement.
{"formula": "LaYMo2O8", "space_group": "I-4", "property": "phonon spectrum", "method": {"name": "harmonic phonons by finite displacements in r²SCAN+U", "program": "Our DFT code for the forces and phonopy 4.13 for the interpolation, with our own scripts for the force constants and sums", "known_error": "In our tests of r²SCAN, 11 of 136 crystals with a measured structure had an imaginary mode, and in 7 crystals whose lowest mode was at 20i to 73i cm⁻¹, VASP's lay within 9 cm⁻¹ of it."}, "notes": ["The force constants are from frozen waves at 8 distinct wavevectors, on a superlattice that is at least 10 Å across.", "Its magnetic state has less symmetry than its space group, as has any distortion that comes with it, which can split modes, and where it makes two kinds of one named point, the softer is listed.", "The LO–TO splitting is from Born charges and ε∞ found by perturbation theory in our DFT code with PBEsol+U, on the crystal as relaxed in PBEsol+U, with a U of 4.38 eV on Mo, so the longitudinal modes and the highest frequency are less sure than the rest.", "The optical frequencies at Γ are without the shift of the longitudinal modes.", "The zone's boundary is listed only where a wave doubles the cell.", "A negative frequency is an imaginary one.", "Wavevectors q are in the reciprocal axes of the conventional cell.", "The remaining notes are on the crystal's structure and ground state.", "The gap in r²SCAN+U may be too narrow, but a U on Mo or W can also open a gap in a crystal that is really a metal.", "r²SCAN+U can choose the wrong magnetic order, or give one to a crystal that really has none.", "A U can give moments to a compound with one d electron that really has none, as it does the metal SrVO₃, and VO₂, whose ions really pair."], "caution": "Some of these results are doubtful; see the notes after them.", "values": {"has_imaginary_modes": true, "most_imaginary_frequency_cm-1": -50, "most_imaginary_at": "q = (1/2, 0, 1/2)", "highest_frequency_cm-1": 838, "optical_frequencies_at_gamma_cm-1": [26, 63, 121, 121, 143, 144, 176, 176, 181, 185, 197, 199, 199, 265, 283, 295, 295, 315, 335, 335, 382, 382, 390, 407, 489, 602, 658, 658, 671, 687, 688, 790, 813], "highest_longitudinal_frequency_at_gamma_cm-1": 838, "frequencies_at_zone_boundary_cm-1": {"q = (1/2, 0, 1/2)": [-50, -34, 102, 115, 122, 132, 136, 149, 160, 164, 169, 186, 188, 196, 207, 225, 259, 264, 289, 296, 331, 348, 361, 384, 394, 402, 416, 443, 611, 627, 665, 682, 716, 798, 806, 813], "q = (0, 0, 1)": [49, 59, 59, 90, 90, 92, 125, 125, 140, 161, 174, 174, 194, 195, 215, 233, 262, 262, 271, 302, 366, 367, 367, 380, 381, 381, 438, 452, 658, 659, 690, 690, 710, 726, 796, 804], "q = (1/2, 1/2, 0)": [71, 78, 93, 105, 116, 122, 129, 138, 140, 153, 173, 182, 193, 197, 201, 205, 263, 289, 291, 300, 332, 358, 358, 369, 385, 399, 417, 424, 627, 636, 675, 684, 745, 749, 803, 809]}, "dispersion_cm-1": {"(ζ, 0, 0)": {"ζ = 0": [0, 0, 0, 26, 63, 121, 127, 143, 160, 176, 181, 184, 185, 197, 199, 235, 265, 283, 295, 298, 315, 335, 363, 382, 387, 390, 407, 489, 602, 658, 671, 684, 687, 790, 813, 838], "ζ = 1/2*": [-52, -25, 83, 114, 119, 134, 138, 151, 160, 164, 175, 183, 186, 200, 206, 225, 244, 274, 288, 303, 330, 352, 362, 383, 391, 402, 411, 445, 612, 628, 665, 682, 717, 799, 806, 813], "ζ = 1": [49, 59, 59, 90, 90, 92, 125, 125, 140, 161, 174, 174, 194, 195, 215, 233, 262, 262, 271, 302, 366, 367, 367, 380, 381, 381, 438, 452, 658, 659, 690, 690, 710, 726, 796, 804]}, "(ζ, ζ, 0)": {"ζ = 0": [0, 0, 0, 26, 63, 121, 126, 144, 152, 176, 179, 181, 185, 197, 199, 229, 265, 283, 295, 298, 315, 335, 374, 382, 390, 394, 407, 489, 602, 658, 671, 684, 688, 790, 813, 823], "ζ = 1/6*": [-18, 15, 41, 62, 106, 124, 135, 146, 160, 166, 175, 180, 189, 203, 209, 224, 246, 278, 297, 303, 314, 337, 374, 385, 387, 393, 406, 472, 614, 646, 673, 678, 694, 798, 807, 822], "ζ = 1/4*": [18, 32, 63, 83, 123, 129, 141, 148, 153, 161, 171, 175, 192, 203, 215, 230, 238, 273, 296, 306, 316, 337, 372, 383, 387, 394, 407, 455, 627, 641, 665, 681, 699, 799, 808, 814], "ζ = 1/2": [71, 78, 93, 105, 116, 122, 129, 138, 140, 153, 173, 182, 193, 197, 201, 205, 263, 289, 291, 300, 332, 358, 358, 369, 385, 399, 417, 424, 627, 636, 675, 684, 745, 749, 803, 809]}, "(0, 0, ζ)": {"ζ = 0": [0, 0, 0, 62, 103, 121, 121, 143, 144, 176, 176, 184, 197, 199, 199, 252, 274, 295, 295, 297, 315, 335, 335, 382, 382, 406, 445, 491, 658, 658, 668, 687, 688, 722, 798, 813], "ζ = 1/2*": [36, 36, 53, 76, 105, 108, 109, 134, 136, 172, 173, 177, 202, 202, 208, 247, 268, 271, 272, 300, 334, 355, 356, 382, 382, 398, 442, 473, 658, 658, 688, 689, 690, 726, 795, 810], "ζ = 1": [49, 59, 59, 90, 90, 92, 125, 125, 140, 161, 174, 174, 194, 195, 215, 233, 262, 262, 271, 302, 366, 367, 367, 380, 381, 381, 438, 452, 658, 659, 690, 690, 710, 726, 796, 804]}}, "density_of_states": {"bin_width_cm-1": 50, "percent_of_modes": [2, 5, 13, 16, 7, 9, 5, 11, 6, 1, 0, 0, 5, 7, 3, 3, 5], "percent_imaginary": 2.2}, "mean_frequency_cm-1": null, "zero_point_energy_meV_per_atom": null, "vibrational_entropy_J_per_K_mol_atoms": null, "isochoric_heat_capacity_J_per_K_mol_atoms": null}, "structure": {"cell": {"a": 5.304, "c": 11.351}, "sites": [["La", "2a", 0, 0, 0], ["Y", "2c", 0, 0.5, 0.25], ["Mo", "2b", 0, 0, 0.5], ["Mo", "2d", 0, 0.5, 0.75], ["O", "8g", 0.1529, 0.2577, 0.4166], ["O", "8g", 0.1742, 0.7509, 0.8281]], "relaxed_in": "r²SCAN+U (U = 2.7 eV on Mo)", "starting_structure": "a calculated one from the Alexandria database"}, "ground_state": {"method": "r²SCAN+U", "program": "our DFT code", "energy_above_hull_meV_per_atom": 35, "magnetic_order": "antiferromagnetic"}, "notes_on_the_results": {"notes": ["There are imaginary modes at 4 of the 8 wavevectors that were calculated. The lowest calculated mode is 50i cm⁻¹ at q = (1/2, 0, 1/2). It has 53% of its kinetic energy on Mo, 26% on O and 16% on La. So the crystal would distort at 0 K, unless zero-point motion prevents it. Heat can make such a structure stable, which harmonic phonons can't show. The interpolation between the waves goes down to 63i cm⁻¹, which may be its own error.", "The sums over the modes don't count as values, since they need every mode to be real. With every imaginary mode, which is 2.2% of all, taken as a real one of the same size, the sums over the zone give a mean frequency of 338 cm⁻¹, a zero-point energy of 62.9 meV per atom, and at 298 K an entropy of 22.9 and a heat capacity of 19.4 J/(K·mol of atoms). The lowest gap in the spectrum runs from 491 to 602 cm⁻¹.", "The forces are those of its calculated antiferromagnetic order at 0 K.", "The dispersion's lines are in the reciprocal axes of the conventional cell, and run from Γ up to the wave that doubles the primitive cell. A point with * is interpolated, which is least sure for the lowest branches, and can make a real mode imaginary. At ζ = 0 the longitudinal modes have their shift for that direction. A mode with * that lies below the lowest calculated one may be the interpolation's own error. The moments make some equivalent directions unlike. Each line is only one of those, and its indices don't say which. Here the interpolation may well make the lowest modes too soft."]}, "run_times": {"this_property": ["Our DFT code, r²SCAN+U single point, 325 runs (spin-polarised): from 23 s (24 atoms, 96 k-points) to 2.8 min (48 atoms, 48 k-points) on 16 vCPUs, summing to 5.1 h.", "Our DFT code, PBEsol+U single point, 4 runs (24 atoms, spin-polarised): from 19 s (24 k-points, light settings) to 32 s (32 k-points) on 4 vCPUs (Intel Xeon), summing to 91 s.", "Our DFT code, PBEsol+U single point (24 atoms, 140 k-points, spin-polarised): 29 s on 16 vCPUs (AMD EPYC).", "Our DFT code, PBEsol+U search for the lowest filling of the orbitals, 2 runs (24 atoms, 12 k-points, spin-polarised, light settings): 45 s to 2.6 min each on 4 vCPUs (Intel Xeon).", "Our DFT code, PBEsol+U relaxation, 2 runs (24 atoms, 32 k-points, spin-polarised): 12 s (2 steps) and 31 s (11 steps) on 16 vCPUs (AMD EPYC).", "Our DFT code, PBEsol+U single point with band energies, 3 runs (24 atoms, 140 k-points, spin-polarised): from 29 s (bands at 30 k-points) to 51 s (bands at 132 k-points) on 16 vCPUs (AMD EPYC), summing to 2.0 min.", "Our DFT code, PBEsol+U DFPT permittivity and Born charges with their ground state (24 atoms, 90 k-points, further k-points of its own for the field's response, spin-polarised): 2.4 min on 16 vCPUs (AMD EPYC).", "phonopy, phonon spectrum and thermal properties from given force constants (12 atoms): 5 s on 4 vCPUs (AMD EPYC).", "phonopy, phonon density of states from given force constants (12 atoms): 4 s on 4 vCPUs (AMD EPYC).", "phonopy, phonon dispersion from given force constants (12 atoms): 2 s on 4 vCPUs (AMD EPYC).", "Together these used 83 vCPU-hours."]}}